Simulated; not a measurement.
{"material": "amorphous Ti₀.₆Be₀.₄O₁.₆ on GaN", "family": "amorphous insulators on GaN and silicon carbide", "design": {"channel": "GaN", "host": "Ti", "guest": "Be", "share": 0.4, "nitrogen": 0}, "what": "one cell of amorphous Ti₀.₆Be₀.₄O₁.₆", "formula": "Be18Ti27O72", "method": "Quenched from the melt with the learned potential PET-MAD, which also gave the vibrations, and relaxed with its cell in r²SCAN (our DFT code). The gap with vibrations is from one snapshot, so its difference from the gap at rest is noisy. A gap is at Γ. It passes over one filled level for every 20 anions, and up to as many empty ones that are spread over fewer than ten atoms. The optical permittivity is from r²SCAN in VASP.", "check_against_measurements": {"summary": "Barriers for holes were compared with 18 photoemission values from three groups, mostly of simple oxides on GaN. A change of insulator within one group's values was 0.63 eV off, against 1.03 eV for predicting no change, but among the metal oxides alone it was hardly better than predicting no change. Barriers for electrons failed the same check (1.6 eV off, no better than no change), and oxynitrides, the interface's own dipole and the other properties are unchecked.", "properties": {"barrier for holes": {"bar": "missed, with an error in a change of 0.63 eV, where 0.5 was allowed and predicting no change gives 1.03", "least_change_taken_as_resolved": "0.65 eV"}}, "failed": {"barrier for electrons": "an error in a change of 1.63 eV, against a bar of 0.50 and 1.60 for predicting no change"}}, "known_limit": "Against 12 measured cases on GaN and SiC, ten of this method's conduction edges were within about 0.8 eV, as often high as low. MgO's was about 3 eV too low, and that of an oxide of Al and Ti 1.5 eV too high. So a change in the barrier for electrons between insulators was no better than predicting none.", "caveats": ["By our own rule, a cell is partly crystallised if its cations' strongest Bragg peak is over half a perfect crystal's. Glassy ones have 0.15 to 0.4 of it, and some lie between.", "The hybrid's gaps of these glasses can miss those of real films by about 2 eV either way. Silica's is 9.9 eV against a measured 8.9 (Afanas'ev and Stesmans, 2000), and MgO's barriers on GaN are 2.3 eV for holes and 0.1 for electrons, against a measured 1.2 and 2.8 (Supardan and colleagues, 2019)."], "quench_ps": 14.7, "partly_crystallised": false, "density_g_cm3": 3.235, "optical_permittivity_zz": 4.326, "gap_ev": {"r2scan": 3.504, "hse06": 4.719, "dielectric_dependent_pbe0": 5.303, "dielectric_dependent_pbe0_with_vibrations": 5.018}, "cations": {"Be": {"anions_around": 3.722, "median_bond_angstrom": 1.615}, "Ti": {"anions_around": 5.481, "median_bond_angstrom": 1.936}}, "largest_force_left_ev_angstrom": 0.047, "structure_from_learned_potential": {"lattice_angstrom": [[11.048, 0.0, 0.0], [0.0, 11.048, 0.0], [0.0, 0.0, 11.048]], "sites_fractional": [["O", 0.7947, 0.0132, 0.9431], ["O", 0.5372, 0.6008, 0.5711], ["O", 0.4929, 0.281, 0.7665], ["O", 0.2462, 0.2933, 0.0353], ["Ti", 0.5103, 0.1005, 0.8231], ["Ti", 0.9498, 0.7668, 0.4701], ["Be", 0.7398, 0.1853, 0.3746], ["Ti", 0.4545, 0.7592, 0.6048], ["O", 0.1175, 0.7463, 0.535], ["O", 0.2228, 0.5354, 0.9395], ["O", 0.0834, 0.0823, 0.961], ["Ti", 0.5162, 0.1252, 0.3918], ["Ti", 0.9425, 0.5131, 0.6448], ["O", 0.4059, 0.0239, 0.7235], ["Be", 0.915, 0.5341, 0.3376], ["Ti", 0.6792, 0.5147, 0.5399], ["Be", 0.4072, 0.5197, 0.6073], ["O", 0.6093, 0.2411, 0.3202], ["O", 0.9291, 0.726, 0.6544], ["Be", 0.7011, 0.4738, 0.23], ["O", 0.9481, 0.3389, 0.6303], ["Be", 0.0514, 0.0272, 0.4457], ["O", 0.0215, 0.8397, 0.8792], ["Be", 0.3282, 0.2754, 0.2395], ["O", 0.4518, 0.6311, 0.9694], ["O", 0.9676, 0.6774, 0.324], ["Be", 0.1853, 0.6325, 0.6228], ["Ti", 0.1097, 0.9261, 0.9892], ["O", 0.9549, 0.5336, 0.8134], ["O", 0.2381, 0.6495, 0.1367], ["O", 0.0562, 0.2219, 0.1806], ["O", 0.2244, 0.8284, 0.2887], ["O", 0.4049, 0.7146, 0.3253], ["Be", 0.5079, 0.3012, 0.6177], ["O", 0.8975, 0.166, 0.7664], ["O", 0.4226, 0.8417, 0.1402], ["O", 0.8361, 0.5048, 0.2143], ["O", 0.1681, 0.3571, 0.4595], ["O", 0.4459, 0.5271, 0.175], ["Ti", 0.0691, 0.4749, 0.9122], ["Ti", 0.7941, 0.174, 0.9158], ["Ti", 0.3444, 0.6414, 0.8485], ["O", 0.1902, 0.0107, 0.4407], ["Ti", 0.2737, 0.0026, 0.6193], ["O", 0.4242, 0.3977, 0.9814], ["O", 0.06, 0.8584, 0.1306], ["O", 0.6422, 0.3684, 0.593], ["O", 0.3363, 0.8576, 0.5383], ["Ti", 0.3005, 0.4797, 0.0941], ["O", 0.4382, 0.2482, 0.1585], ["Ti", 0.8152, 0.6333, 0.0768], ["Be", 0.1569, 0.4441, 0.3432], ["Ti", 0.677, 0.8766, 0.4337], ["O", 0.5425, 0.9518, 0.9293], ["O", 0.385, 0.5118, 0.7555], ["O", 0.3994, 0.1272, 0.952], ["O", 0.4293, 0.7588, 0.7607], ["O", 0.2544, 0.3994, 0.2373], ["Ti", 0.0963, 0.2375, 0.0177], ["Be", 0.3223, 0.7501, 0.1973], ["O", 0.3366, 0.1867, 0.3525], ["Ti", 0.2485, 0.716, 0.4252], ["O", 0.3184, 0.6269, 0.5616], ["Ti", 0.5657, 0.5101, 0.0246], ["O", 0.5771, 0.862, 0.5569], ["O", 0.4419, 0.9737, 0.3343], ["O", 0.588, 0.458, 0.8602], ["O", 0.6479, 0.6157, 0.1488], ["Ti", 0.0698, 0.8013, 0.7303], ["O", 0.609, 0.796, 0.3047], ["O", 0.0756, 0.3179, 0.8488], ["O", 0.9621, 0.9209, 0.4412], ["Ti", 0.7038, 0.8795, 0.9262], ["Be", 0.7288, 0.4879, 0.8219], ["O", 0.7981, 0.2161, 0.5036], ["O", 0.8553, 0.5116, 0.4813], ["Be", 0.3867, 0.2543, 0.0249], ["O", 0.2413, 0.1669, 0.6167], ["O", 0.7568, 0.5687, 0.6939], ["O", 0.7672, 0.7871, 0.0483], ["O", 0.2695, 0.0297, 0.1409], ["O", 0.7567, 0.3404, 0.8014], ["Ti", 0.0819, 0.7065, 0.1888], ["Be", 0.5649, 0.2879, 0.1937], ["Ti", 0.9316, 0.3266, 0.1813], ["Be", 0.9931, 0.2667, 0.7481], ["Be", 0.4819, 0.8506, 0.2712], ["Be", 0.7966, 0.709, 0.7121], ["O", 0.0201, 0.1604, 0.4487], ["O", 0.6767, 0.0434, 0.3945], ["O", 0.6346, 0.5144, 0.3598], ["Ti", 0.9531, 0.2971, 0.451], ["Be", 0.4505, 0.4089, 0.8328], ["O", 0.0355, 0.4136, 0.0579], ["O", 0.6376, 0.3893, 0.1344], ["Ti", 0.278, 0.9953, 0.3013], ["O", 0.1818, 0.5912, 0.3556], ["O", 0.8438, 0.2567, 0.3017], ["O", 0.4882, 0.1776, 0.537], ["O", 0.6638, 0.1212, 0.7235], ["O", 0.9867, 0.6399, 0.0745], ["Be", 0.6192, 0.3138, 0.8457], ["Ti", 0.5418, 0.6234, 0.2772], ["O", 0.0924, 0.5298, 0.6109], ["O", 0.1883, 0.6911, 0.7571], ["O", 0.7821, 0.7597, 0.4792], ["Ti", 0.7701, 0.2282, 0.6656], ["O", 0.0093, 0.4203, 0.3235], ["O", 0.8772, 0.2484, 0.0334], ["Ti", 0.2929, 0.271, 0.5039], ["Ti", 0.3852, 0.9632, 0.0221], ["O", 0.7533, 0.5486, 0.9559], ["O", 0.1414, 0.9459, 0.6924], ["O", 0.4032, 0.3858, 0.5604], ["O", 0.2692, 0.8827, 0.9449], ["O", 0.7338, 0.8002, 0.7913], ["O", 0.6311, 0.2058, 0.9395]]}, "structure_after_r2scan": {"lattice_angstrom": [[11.261, -0.156, -0.115], [-0.156, 10.822, -0.058], [-0.115, -0.058, 10.981]], "sites_fractional": [["O", 0.7928, 0.019, 0.9537], ["O", 0.5359, 0.6034, 0.5671], ["O", 0.4942, 0.2797, 0.7648], ["O", 0.2477, 0.2857, 0.0318], ["Ti", 0.5132, 0.0966, 0.8244], ["Ti", 0.9496, 0.7695, 0.4688], ["Be", 0.7351, 0.1821, 0.3701], ["Ti", 0.456, 0.7621, 0.5992], ["O", 0.1175, 0.7461, 0.5284], ["O", 0.2203, 0.531, 0.9344], ["O", 0.0823, 0.0782, 0.9585], ["Ti", 0.5162, 0.1239, 0.3888], ["Ti", 0.9412, 0.5195, 0.6481], ["O", 0.406, 0.018, 0.7243], ["Be", 0.9124, 0.5316, 0.3404], ["Ti", 0.6786, 0.5182, 0.539], ["Be", 0.4082, 0.5206, 0.6045], ["O", 0.6098, 0.2414, 0.3161], ["O", 0.9313, 0.7303, 0.6538], ["Be", 0.6992, 0.4781, 0.226], ["O", 0.9368, 0.341, 0.638], ["Be", 0.0525, 0.0344, 0.4467], ["O", 0.0375, 0.8335, 0.8865], ["Be", 0.3305, 0.2769, 0.238], ["O", 0.4518, 0.6351, 0.9669], ["O", 0.9647, 0.6778, 0.3209], ["Be", 0.1844, 0.6308, 0.6177], ["Ti", 0.1255, 0.9272, 0.0008], ["O", 0.9595, 0.545, 0.8154], ["O", 0.2384, 0.646, 0.1307], ["O", 0.0536, 0.2074, 0.1799], ["O", 0.2286, 0.8248, 0.2844], ["O", 0.4047, 0.7125, 0.3267], ["Be", 0.5112, 0.2994, 0.6168], ["O", 0.8878, 0.1669, 0.7734], ["O", 0.424, 0.8371, 0.1408], ["O", 0.8347, 0.5012, 0.2158], ["O", 0.1894, 0.37, 0.4579], ["O", 0.4444, 0.5282, 0.1721], ["Ti", 0.0608, 0.4919, 0.9323], ["Ti", 0.7883, 0.181, 0.9199], ["Ti", 0.3441, 0.6439, 0.8442], ["O", 0.186, 0.0134, 0.4311], ["Ti", 0.2756, 0.0036, 0.6191], ["O", 0.4212, 0.3959, 0.9764], ["O", 0.063, 0.8533, 0.1344], ["O", 0.6437, 0.3684, 0.5921], ["O", 0.3362, 0.8589, 0.5333], ["Ti", 0.2975, 0.4752, 0.0896], ["O", 0.4357, 0.2484, 0.1571], ["Ti", 0.8204, 0.633, 0.0811], ["Be", 0.1577, 0.4451, 0.3411], ["Ti", 0.6803, 0.8764, 0.4356], ["O", 0.5462, 0.9468, 0.9298], ["O", 0.3841, 0.5109, 0.7522], ["O", 0.4024, 0.1206, 0.9522], ["O", 0.433, 0.759, 0.7556], ["O", 0.2549, 0.3976, 0.235], ["Ti", 0.0969, 0.2369, 0.0168], ["Be", 0.3239, 0.7445, 0.1978], ["O", 0.338, 0.1863, 0.3484], ["Ti", 0.2463, 0.7188, 0.4247], ["O", 0.315, 0.6227, 0.5552], ["Ti", 0.5618, 0.5143, 0.0248], ["O", 0.58, 0.866, 0.5568], ["O", 0.4359, 0.9739, 0.3322], ["O", 0.5861, 0.4632, 0.8605], ["O", 0.6497, 0.6167, 0.1515], ["Ti", 0.0748, 0.8015, 0.7347], ["O", 0.6046, 0.7974, 0.3065], ["O", 0.0589, 0.3271, 0.8627], ["O", 0.9607, 0.9264, 0.44], ["Ti", 0.7071, 0.8791, 0.9318], ["Be", 0.725, 0.4927, 0.8225], ["O", 0.7899, 0.2118, 0.5046], ["O", 0.8508, 0.5099, 0.4818], ["Be", 0.3854, 0.2505, 0.0215], ["O", 0.2482, 0.1681, 0.6162], ["O", 0.7563, 0.5731, 0.6957], ["O", 0.7747, 0.7898, 0.0539], ["O", 0.2622, 0.0169, 0.1301], ["O", 0.7503, 0.343, 0.8045], ["Ti", 0.0872, 0.6991, 0.1916], ["Be", 0.5624, 0.2875, 0.1904], ["Ti", 0.9393, 0.3188, 0.1874], ["Be", 0.9809, 0.2728, 0.7579], ["Be", 0.4769, 0.8474, 0.2762], ["Be", 0.8023, 0.7142, 0.7139], ["O", 0.0221, 0.1689, 0.4665], ["O", 0.673, 0.0419, 0.3883], ["O", 0.6347, 0.5138, 0.3585], ["Ti", 0.9374, 0.2953, 0.4573], ["Be", 0.4495, 0.4088, 0.8296], ["O", 0.0528, 0.4122, 0.0781], ["O", 0.6314, 0.391, 0.1297], ["Ti", 0.2753, 0.9995, 0.2957], ["O", 0.1724, 0.5957, 0.3413], ["O", 0.8447, 0.2457, 0.3029], ["O", 0.4906, 0.1717, 0.5363], ["O", 0.6601, 0.1166, 0.725], ["O", 0.9906, 0.6301, 0.0669], ["Be", 0.6158, 0.3166, 0.8475], ["Ti", 0.5413, 0.6233, 0.2785], ["O", 0.0855, 0.5301, 0.6053], ["O", 0.1942, 0.6922, 0.7507], ["O", 0.7829, 0.7573, 0.4779], ["Ti", 0.7646, 0.228, 0.6682], ["O", 0.0075, 0.416, 0.3343], ["O", 0.8735, 0.2621, 0.0359], ["Ti", 0.299, 0.2725, 0.5002], ["Ti", 0.3923, 0.9533, 0.0179], ["O", 0.7594, 0.5514, 0.9561], ["O", 0.1427, 0.9482, 0.6901], ["O", 0.414, 0.3856, 0.5567], ["O", 0.2755, 0.8714, 0.9396], ["O", 0.7416, 0.8056, 0.7938], ["O", 0.6276, 0.207, 0.9414]]}, "run_times": ["r²SCAN and HSE06 on the channel's crystal in our DFT code (4 atoms): 11 s on 16 vCPUs (Intel Xeon).", "melt, quench and vibrations of the glass with PET-MAD, 6 runs (117 atoms): 2,431 to 4,009 s each on 4 vCPUs (AMD EPYC).", "r²SCAN relaxation of the glass in our DFT code, 6 runs (117 atoms): 171 to 417 s each on 16 vCPUs (AMD EPYC).", "levels of the glass in our DFT code, once with HSE06 and twice with dielectric-dependent PBE0, 6 runs (117 atoms): 434 to 1,098 s each on 16 vCPUs (AMD EPYC, Intel Xeon).", "melt and quench of the insulator on the channel with PET-MAD, 10 runs (294 atoms): 985 to 2,356 s each on 16 vCPUs (AMD EPYC, Intel Xeon).", "r²SCAN relaxation of the stack in our DFT code, 10 runs (384 atoms): 344 to 1,113 s each on 16 vCPUs (Intel Xeon)."]}